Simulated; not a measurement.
{"formula": "Sr4HfO6", "space_group": "R-3c", "property": "refractive index and optical absorption", "method": {"name": "r²SCAN by independent particles, moved to HSE06's gap, without excitons, local fields, phonons or spin–orbit coupling", "program": "dft", "known_error": "In our tests on 54 crystals with direct gaps over 1.2 eV, it missed the refractive index measured below the gap by 3% on average, while Abbe numbers were about a quarter too high, and absorption near the edge was often only half the measured."}, "notes": ["Coordinates of k are in the reciprocal axes of the conventional cell.", "The remaining notes are on the crystal's structure and ground state.", "The gap in r²SCAN is typically 20 to 30% too narrow, by our tests."], "caution": "Some of these results are doubtful; see the notes after them.", "structure": {"cell": {"a": 9.924, "c": 12.12}, "sites": [["Sr", "6a", 0, 0, 0.25], ["Sr", "18e", 0.3572, 0, 0.25], ["Hf", "6b", 0, 0, 0], ["O", "36f", 0.0271, 0.1838, 0.3984]], "relaxed_in": "r²SCAN", "starting_structure": "a calculated one from the Alexandria database"}, "values": {"refractive_index_at_long_wavelengths": 1.88, "electronic_permittivity": 3.55, "refractive_index_at_589_nm": 1.92, "refractive_index_at_589_nm_by_polarisation": {"across c": 1.9, "along c": 1.94}, "birefringence_at_long_wavelengths": 0.035, "birefringence_at_589_nm": 0.038, "abbe_number": 39, "onset_of_direct_absorption_at_1_per_μm_eV": 5.37, "onset_above_band_gap_eV": 0.0, "onset_of_direct_absorption_at_10_per_μm_eV": 5.56, "direct_absorption_at_589_nm_per_μm": 0, "efficiency_of_an_ideal_solar_cell_0.5_μm_thick_by_direct_absorption_percent": 0.0}, "ground_state": {"method": "r²SCAN", "program": "dft", "energy_above_hull_meV_per_atom": 66, "magnetic_order": "none"}, "notes_on_the_results": {"notes": ["Every transition is moved up by 0.97 eV, which makes the least direct gap 5.37 eV, as in HSE06. That is also its band gap.", "The transition across r²SCAN's least direct gap, at the zone-boundary point k = (0.5, 0.5, 0), is weak: its Kane energy 2|p|²/m is 0.30 eV, as a mean over polarisations (0.29 across c and 0.32 along c). The first transition at that point whose mean Kane energy is 1 eV or more lies 2.17 eV higher.", "Up to 12 eV, the mean ε₂, smoothed, has peaks of 3.3 at 7.0 eV, 3.5 at 7.9 eV, 4.1 at 8.9 eV and 4.4 at 10.5 eV.", "Spin–orbit coupling, which is left out, narrows the least direct gap by 0.06 eV, and may move the onsets by as much.", "The onsets share the error of HSE06's gap. In our tests on crystals other than halides to which it gave 4 to 6 eV, HSE06 missed 14 measured band gaps by 0.4 eV on average, nearly always too narrow, and 28 edges of absorption by as much, either way."]}, "run_times": {"this_property": ["HSE06 single point with band energies (22 atoms, 3×3×3 k-mesh, bands at 7 k-points): 35 s on 16 vCPUs (AMD EPYC).", "r²SCAN single point with independent-particle optics, 2 runs (22 atoms, 54 k-points): 26 s (1 k-point for the optics, 90 empty bands) and 15 min (122 empty bands) on 4 vCPUs (AMD EPYC).", "Together these used 70 vCPU-minutes."]}}